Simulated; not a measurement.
{"formula": "Li6Sn2O7", "space_group": "P-1", "property": "Bader charges", "method": {"name": "r²SCAN, with Bader's analysis of the density", "program": "our DFT code", "known_error": "In our tests on over 100 crystals, our DFT code's and VASP's mean charges of an element differed by 0.01 e in the median, and by about 0.3 e at most, in perchlorates, where our DFT code's match a calculation with all the electrons."}, "notes": ["Sites are numbered by element in the order of the structure's list, and are given only where an element's atoms differ by 0.05 e or more.", "A Bader charge is not an oxidation state: in a salt it's usually smaller, and in an alloy it also counts how the atoms share the space.", "Our own script averages the atoms' charges, and gives any maximum of the density on a bond between two like atoms of a non-metal or metalloid to those atoms.", "The values leave out spin–orbit coupling.", "The remaining notes are on the crystal's structure and ground state.", "The gap in r²SCAN is typically 20 to 30% too narrow, by our tests."], "values": {"mean_charges_e": {"Li": 0.9, "Sn": 2.52, "O": -1.49}, "charges_of_unlike_sites_e": {"O1": -1.48, "O2": -1.54, "O3": -1.48, "O4": -1.45}, "mean_basin_volumes_Å3": {"Li": 3.2, "Sn": 9.7, "O": 16.2}}, "structure": {"cell": {"a": 5.234, "b": 5.254, "c": 5.957, "alpha": 72.48, "beta": 88.84, "gamma": 79.25}, "sites": [["Li", "2i", 0.1296, 0.2831, 0.1698], ["Li", "2i", 0.1327, 0.3317, 0.6742], ["Li", "2i", 0.4344, 0.7368, 0.5604], ["Sn", "2i", 0.357, 0.7554, 0.0689], ["O", "1a", 0, 0, 0], ["O", "2i", 0.2382, 0.5153, 0.3659], ["O", "2i", 0.2702, 0.5155, 0.8743], ["O", "2i", 0.4956, -0.0002, 0.2353]], "relaxed_in": "r²SCAN", "starting_structure": "a calculated one from the Open Quantum Materials Database"}, "ground_state": {"method": "r²SCAN", "program": "our DFT code", "energy_above_hull_meV_per_atom": 11, "magnetic_order": "none"}, "run_times": {"this_property": ["Our DFT code, r²SCAN single point with Bader charges (15 atoms, 280 k-points): 15 s on 16 vCPUs (Intel Xeon)."]}}